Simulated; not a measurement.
{"formula": "Sr4SbAs", "space_group": "P4/mmm", "property": "relaxed structure and formation energy", "method": {"name": "r²SCAN+rVV10", "program": "dft", "known_error": "On compounds with a large volume per atom in our tests, it missed measured formation enthalpies by 0.06 eV per atom and volumes by 1.7% on average. Its competing phases and elements may have used any of our builds. Put on one zero, their energies agreed within 0.13 meV per atom in nine of ten, but about one magnetic run in fifty ended in another state."}, "notes": ["A learned potential took the relaxation's first steps, and DFT finished it. No distortion of lower symmetry was looked for, except any that an order of spins or orbitals brings, so the crystal may be unstable against one.", "The values with spin–orbit coupling rest on a further run, with no atom moved. All the others leave it out.", "The hull is built from a list of measured and predicted phases of these elements, in the same method. Most of those were relaxed by a learned potential and then loosely by DFT, which in a few left the potential's cell as it was.", "The states at the Fermi level are averaged over about 0.1 eV.", "The formation energy is relative to fcc Sr (ferromagnetic in r²SCAN+rVV10, unlike the real metal; the moments lower that metal by about 8 meV per Sr atom), rhombohedral Sb and grey As.", "Our list of phases has no other structure of this formula, so none was compared."], "structure": {"cell": {"a": 5.354, "c": 7.625}, "sites": [["Sr", "4i", 0, 0.5, 0.2632], ["Sb", "1a", 0, 0, 0], ["As", "1d", 0.5, 0.5, 0.5]], "relaxed_in": "r²SCAN+rVV10", "before_relaxation": {"source": "a calculated one from the Alexandria database", "space_group": "P4/mmm", "cell": {"a": 5.406, "c": 7.703}, "sites": [["Sr", "4i", 0, 0.5, 0.2624], ["Sb", "1a", 0, 0, 0], ["As", "1d", 0.5, 0.5, 0.5]]}}, "values": {"formation_energy_eV_per_atom": -1.028, "energy_above_hull_meV_per_atom": 107, "cohesive_energy_eV_per_atom": 3.3, "band_gap_eV": 0.0, "states_at_fermi_level_per_eV_per_atom": 0.44, "unenhanced_sommerfeld_coefficient_mJ_per_K2_per_mol_of_atoms": 1.03, "density_g_per_cm3": 4.16, "volume_Å3_per_atom": 36.42, "magnetic_order": "none", "formation_energy_with_spin_orbit_eV_per_atom": -1.029, "band_gap_with_spin_orbit_eV": 0.0, "states_at_fermi_level_with_spin_orbit_per_eV_per_atom": 0.44, "dimensions_of_bonding": 3, "is_polar": false, "nearest_neighbours_Å": {"Sr–As": 3.23, "Sr–Sb": 3.35}, "neighbours": {"Sr": "2 As at 3.23 Å and 2 Sb at 3.35 Å [SrAs₂Sb₂ tetrahedron]", "Sb": "8 Sr at 3.35 Å [cube]", "As": "8 Sr at 3.23 Å [AsSr₈ cube]"}, "shortest_distances_of_other_pairs_Å": {"Sr–Sr": 3.61}, "lowest_mixture_of_other_formulas": [{"formula": "Sr5Sb2As", "space_group": "Pnma", "share_of_atoms": 0.667, "formation_energy_eV_per_atom": -1.271, "structure_is_from": "the Materials Project"}, {"formula": "Sr5As3", "space_group": "P6_3/mcm", "share_of_atoms": 0.222, "formation_energy_eV_per_atom": -1.293, "structure_is_from": "the Materials Project"}, {"formula": "Sr", "share_of_atoms": 0.111}], "energy_above_that_mixture_meV_per_atom": 107}, "notes_on_the_results": {"notes": ["No lower state came from starting with parallel or opposed spins."]}, "run_times": {"relaxation_and_ground_state": ["The learned potential PET-MAD, first guess at the structure, which DFT may not use (6 atoms): 10 s on 4 vCPUs (AMD EPYC).", "r²SCAN+rVV10 single point, 8 runs (6 atoms): from 5 s (150 k-points, light settings) to 28 s (150 k-points, spin-polarised, light settings) on 4 vCPUs (AMD EPYC), summing to 1.9 min.", "r²SCAN+rVV10 single point, 2 runs (12 atoms, 100 k-points, spin-polarised, light settings): 8 to 9 s each on 16 vCPUs (AMD EPYC).", "r²SCAN+rVV10 relaxation, 2 runs (6 atoms): 8 s (245 k-points, 5 steps) and 11 s (392 k-points, 4 steps) on 16 vCPUs (AMD EPYC).", "r²SCAN+rVV10 single point with band energies (6 atoms, 216 k-points, bands at 100 k-points): 6 s on 16 vCPUs (AMD EPYC).", "r²SCAN+rVV10 single point with density of states (6 atoms, 108 k-points, 864-point k-mesh for the density of states): 8 s on 4 vCPUs (AMD EPYC).", "r²SCAN+rVV10+SOC single point with density of states (6 atoms, 108 k-points, 864-point k-mesh for the density of states): 18 s on 16 vCPUs (AMD EPYC).", "Together these used 25 vCPU-minutes."]}}